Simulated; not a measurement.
{"formula": "TlY(SO4)2", "space_group": "C2/m", "property": "spin–orbit splittings at the band edges", "method": {"name": "r²SCAN with spin–orbit coupling", "program": "dft", "known_error": "In our tests on 11 semiconductors with no atom heavier than tellurium, r²SCAN's split-off energies were typically 5% under the measured ones (in Carrier and Wei, arXiv:cond-mat/0403409), while its gaps are usually too narrow, and its spin splittings have had only one test against measurement (Sakano et al., arXiv:1205.3005)."}, "notes": ["The bands, and so the gap, were made self-consistent with spin–orbit coupling, with no atom moved.", "The crystal has an inversion, which with time reversal keeps every level twofold, so no band's spins are split.", "Coordinates of k are in the reciprocal axes of the conventional cell.", "The remaining notes are on the crystal's structure and ground state.", "The gap in r²SCAN is typically 20 to 30% too narrow, by our tests.", "With spin–orbit coupling a gap in r²SCAN is usually too narrow, so it needn't be nearer the real one than the gap without."], "caution": "The crystal's structure or ground state is in some doubt; see the notes after the results.", "values": {"r²SCAN_gap_without_the_coupling_eV": 5.83, "r²SCAN_gap_with_the_coupling_eV": 5.45, "valence_top_at": "zone-boundary point k = (0.5, 0.5, −0.5)", "conduction_bottom_at": "zone-boundary point k = (0, 0, 0.5)", "valence_spin_splitting_meV": 0, "valence_spin_splitting_coefficient_α_eV_Å": 0, "conduction_spin_splitting_meV": 0, "conduction_spin_splitting_coefficient_α_eV_Å": 0}, "structure": {"cell": {"a": 8.915, "b": 5.483, "c": 8.362, "beta": 93}, "sites": [["Tl", "2a", 0, 0, 0], ["Y", "2c", 0, 0, 0.5], ["S", "4i", 0.363, 0, 0.7185], ["O", "4i", 0.2352, 0, 0.5974], ["O", "4i", 0.3147, 0, 0.8811], ["O", "8j", 0.0438, 0.2804, 0.3114]], "relaxed_in": "r²SCAN", "starting_structure": "a calculated one from the Alexandria database"}, "ground_state": {"method": "r²SCAN", "program": "dft", "energy_above_hull_meV_per_atom": 20, "magnetic_order": "none"}, "notes_on_the_results": {"notes": ["Without the coupling, the conduction edge at the zone-boundary point k = (0, 0, 0.5) has three levels within 686 meV. With it, the second pair of levels there lies 805 meV higher than the first, and the third 1.05 eV higher. The closest fit to one threefold level has a split-off energy of 755 meV. That doesn't count as a value, since levels so far apart may be unrelated, and fit by chance.", "Without the coupling, the valence edge isn't a threefold level that lies clear of the other bands, so it gets no split-off energy.", "The remaining notes are on the crystal's structure and ground state.", "The crystal lies 20 meV per atom above another structure of this formula, one built by analogy with a form of TlBiS₂O₈, in space group C2/c."]}, "run_times": {"this_property": ["r²SCAN+SOC single point with band energies (12 atoms, 50 k-points, with a search for the band edges over many further k-points): 13 s on 16 vCPUs (Intel Xeon)."]}}